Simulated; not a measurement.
{"formula": "Cu2SnS3", "space_group": "Cc", "property": "a calculation that gave no result", "of": {"calculation": "a core-hole calculation", "settings": {"element": "Cu", "functional": "hse06"}}, "method": {"name": "a core-hole calculation in HSE06, for the crystal as relaxed in r²SCAN", "program": "dft"}, "notes": ["The remaining notes are on the crystal's structure and ground state.", "r²SCAN puts Cu's and Ag's filled d levels too high, so such a compound's gap is typically 0.6 to 1.1 eV too narrow, and can close."], "structure": {"cell": {"a": 6.642, "b": 11.503, "c": 6.664, "beta": 109.65}, "sites": [["Cu", "4a", 0, 0.0816, 0], ["Cu", "4a", 0.0091, 0.2478, 0.4991], ["Sn", "4a", 0.0205, 0.4071, 0.0164], ["S", "4a", 0.3707, 0.0904, 0.1166], ["S", "4a", 0.3752, 0.2608, 0.6348], ["S", "4a", 0.4056, 0.4154, 0.135]], "relaxed_in": "r²SCAN", "starting_structure": "a measured one from the Crystallography Open Database"}, "ground_state": {"method": "r²SCAN", "program": "dft", "energy_above_hull_meV_per_atom": 19, "magnetic_order": "none"}, "notes_on_the_results": {"notes": ["The DFT code gave no binding energy for this hole."]}, "run_times": {"this_calculation": ["HSE06 single point (12 atoms, 108 k-points): 3.2 min on 16 vCPUs (AMD EPYC).", "HSE06 ΔSCF core-level binding energy from a ground state and a spin-polarised core-hole run (36 atoms, 36 k-points): 65 min on 32 vCPUs (Intel Xeon).", "Together these used 35 vCPU-hours."]}}